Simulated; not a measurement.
{"formula": "K3CuTe2", "space_group": "R-3c", "property": "refractive index and optical absorption", "method": {"name": "r²SCAN+rVV10 by independent particles, moved to HSE06's gap, without excitons, local fields, phonons or spin–orbit coupling", "program": "dft", "known_error": "In our tests on 54 crystals with direct gaps over 1.2 eV, it missed the refractive index measured below the gap by 3% on average, while Abbe numbers were about a quarter too high, and absorption near the edge was often only half the measured."}, "notes": ["If p, d or f levels of Te form a band edge, spin–orbit coupling mixes them, which can brighten a weak or forbidden transition, though not one that parity forbids, and can shrink the spread between polarisations.", "The onsets share the error of HSE06's gap. In our tests on 80 compounds of Cu or Ag, HSE06 missed the measured gap by 0.35 eV on average, and was usually too narrow.", "The remaining notes are on the crystal's structure and ground state.", "r²SCAN+rVV10 puts Cu's and Ag's filled d levels too high, so such a compound's gap is typically 0.6 to 1.1 eV too narrow, and can close.", "With spin–orbit coupling a gap in r²SCAN+rVV10 is usually too narrow, so it needn't be nearer the real one than the gap without."], "caution": "Some of these results are doubtful; see the notes after them.", "structure": {"cell": {"a": 9.38, "c": 18.767}, "sites": [["K", "18e", 0.2879, 0, 0.25], ["Cu", "6b", 0, 0, 0], ["Te", "12c", 0, 0, 0.1289]], "relaxed_in": "r²SCAN+rVV10", "starting_structure": "a calculated one, made by putting other elements into a structure from the Materials Project or the Crystallography Open Database and relaxing it with the learned potential PET-OMat"}, "values": {"refractive_index_at_long_wavelengths": 1.97, "electronic_permittivity": 3.9, "refractive_index_at_589_nm": 2.09, "refractive_index_at_589_nm_by_polarisation": {"across c": 1.98, "along c": 2.3}, "birefringence_at_long_wavelengths": 0.251, "birefringence_at_589_nm": 0.316, "abbe_number": 11, "onset_of_direct_absorption_at_1_per_μm_eV": 3.7, "onset_above_band_gap_eV": 0.78, "onset_of_direct_absorption_at_10_per_μm_eV": 3.86, "direct_absorption_at_589_nm_per_μm": 0, "efficiency_of_an_ideal_solar_cell_0.5_μm_thick_by_direct_absorption_percent": 0.8}, "ground_state": {"method": "r²SCAN+rVV10", "program": "dft", "energy_above_hull_meV_per_atom": 58, "magnetic_order": "none"}, "notes_on_the_results": {"notes": ["Every transition is moved up by 0.65 eV, which makes the least direct gap 3.16 eV, as in HSE06. The band gap in HSE06 is 2.92 eV, and without phonons nothing is absorbed between the two.", "The transition across r²SCAN+rVV10's least direct gap, at Γ, is forbidden or nearly so: its Kane energy 2|p|²/m is under 0.01 eV. The first transition at that point whose mean Kane energy is 1 eV or more lies 0.62 eV higher.", "Direct absorption that is under 1 per μm, but can still matter in a thick piece, begins at the least direct gap of 3.16 eV.", "Some polarisation reaches 1 per μm at 3.66 eV, and at 3.79 eV all of them do, a spread of 0.13 eV. By axis, it is first reached at 3.66 eV across c and 3.79 eV along c.", "Up to 10 eV, the mean ε₂, smoothed by 0.1 eV, has peaks of 6.2 at 4.1 eV and 6.5 at 5.0 eV.", "Sunlight (AM1.5G) offers 2.3 mA/cm² above the band gap of 2.92 eV, of which a film 500 nm thick on a mirror, with no reflection at its front, absorbs 0.3 by direct transitions. With only the radiative loss of a perfect absorber with that gap, a film's efficiency would be 0.8%.", "Spin–orbit coupling, which is left out, narrows the least direct gap by 0.19 eV, and may move the onsets by as much."]}, "run_times": {"this_property": ["HSE06 single point with band energies (12 atoms, 3×3×3 k-mesh, bands at 3 k-points): 26 s on 16 vCPUs (Intel Xeon).", "r²SCAN+rVV10 single point with independent-particle optics (12 atoms, 50 k-points, 158 bands, k·p interpolation between the k-points): 32 s on 4 vCPUs (AMD EPYC).", "r²SCAN+rVV10 single point with independent-particle optics (12 atoms, 50 k-points, 1 k-point for the optics, 32 empty bands): 19 s on 4 vCPUs (AMD EPYC).", "Together these used 10 vCPU-minutes."]}}